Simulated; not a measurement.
{"formula": "LaY7O12", "space_group": "C2/c", "property": "refractive index and optical absorption", "method": {"name": "r²SCAN by independent particles, moved to HSE06's gap, without excitons, local fields, phonons or spin–orbit coupling", "program": "dft", "known_error": "In our tests on 54 crystals with direct gaps over 1.2 eV, it missed the refractive index measured below the gap by 3% on average, while Abbe numbers were about a quarter too high, and absorption near the edge was often only half the measured."}, "notes": ["r²SCAN misplaces the f levels of La, so the transitions from or to them are unreliable.", "The remaining notes are on the crystal's structure and ground state.", "The gap in r²SCAN is typically 20 to 30% too narrow, by our tests."], "structure": {"cell": {"a": 15.083, "b": 10.706, "c": 10.697, "beta": 134.75}, "sites": [["La", "4a", 0, 0, 0], ["Y", "4b", 0, 0.5, 0], ["Y", "4e", 0, 0.2235, 0.25], ["Y", "4e", 0, 0.7151, 0.25], ["Y", "8f", 0.2194, 0.2513, 0.721], ["Y", "8f", 0.2463, 0.4982, 0.5269], ["O", "8f", 0.0967, 0.3718, 0.4577], ["O", "8f", 0.1067, 0.1333, 0.7555], ["O", "8f", 0.1278, 0.3584, 0.0296], ["O", "8f", 0.1333, 0.1453, 0.2381], ["O", "8f", 0.1407, 0.404, 0.7699], ["O", "8f", 0.1463, 0.107, 0.5146]], "relaxed_in": "r²SCAN", "starting_structure": "an ordered model of a disordered alloy, made by putting other elements into a structure from the Materials Project or the Crystallography Open Database and relaxing it with the learned potential PET-OMat"}, "values": {"refractive_index_at_long_wavelengths": 1.9, "electronic_permittivity": 3.61, "refractive_index_at_589_nm": 1.93, "birefringence_at_long_wavelengths": 0.001, "birefringence_at_589_nm": 0.001, "abbe_number": 43, "onset_of_direct_absorption_at_1_per_μm_eV": 5.65, "onset_above_band_gap_eV": 0.08, "onset_of_direct_absorption_at_10_per_μm_eV": 6.32, "direct_absorption_at_589_nm_per_μm": 0, "efficiency_of_an_ideal_solar_cell_0.5_μm_thick_by_direct_absorption_percent": 0.0}, "ground_state": {"method": "r²SCAN", "program": "dft", "energy_above_hull_meV_per_atom": 13, "magnetic_order": "none"}, "notes_on_the_results": {"notes": ["Every transition is moved up by 0.96 eV, which makes the least direct gap 5.61 eV, as in HSE06. The band gap in HSE06 is 5.57 eV, and without phonons nothing is absorbed between the two.", "The transition across r²SCAN's least direct gap, at Γ, is allowed: its Kane energy 2|p|²/m is 2.12 eV, as a mean over polarisations. That is summed over the 3 transitions within about 0.03 eV of the lowest.", "The polarisations' onsets lie close together: their spread, from where one reaches 1 per μm to where all do, is 0.02 eV.", "Up to 13 eV, the mean ε₂, smoothed, has peaks of 4.9 at 8.3 eV and 5.4 at 11.0 eV.", "The onsets share the error of HSE06's gap. In our tests on crystals other than halides to which it gave 4 to 6 eV, HSE06 missed 14 measured band gaps by 0.4 eV on average, nearly always too narrow, and 28 edges of absorption by as much, either way."]}, "run_times": {"this_property": ["HSE06 single point with band energies (40 atoms, 2×2×2 k-mesh, bands at 3 k-points): 37 s on 16 vCPUs (AMD EPYC).", "r²SCAN single point with independent-particle optics, 2 runs (40 atoms, 3×3×3 k-mesh): 32 s (1 k-point for the optics, 173 empty bands) and 13 min (221 empty bands) on 16 vCPUs.", "Together these used 3.8 vCPU-hours."]}}